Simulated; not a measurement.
{"material": "Sr(111) on HfC(110) (rock salt structure)", "family": "metal films on conducting carbides and nitrides", "design": {"metal": "Sr(111)", "substrate": "HfC(110)"}, "interface": "Sr(111) on HfC(110) (rock salt structure)", "metal_structure": "fcc", "model": "A clean film on a clean face, at 0 K. It is strained to a common cell with at least six of its atoms to a layer, and never to a smaller one or a multiple of that, even where the two lattices match, so it usually meets the face at many different sites. The work of adhesion is the work to part them, or twice the metal's surface energy if that is less. The contact angle follows from it by the Young–Dupré equation.", "method": "r²SCAN+rVV10 with PAW, in the DFT code. The learned potential PET-MAD searched for the face's reconstruction and the film's placing, and DFT relaxed the lowest that it found, with the ceramic's lower half held and the film's outer layers rigid. There is no dipole correction. The film was laid on two reconstructions. The first is from a search of the face's smallest cell, and the second is the lowest that fits this cell from further searches, of larger cells too. The work is counted from the more stable interface, which is the first, to the lower of the two bare slabs and of the two free films. The structures, the distances and the work before the sides relax are that interface's. The ceramic's surface energy is that of the lowest reconstruction that PET-MAD found in short searches of the face's smallest cell and of larger ones, by r²SCAN+rVV10, with its own PAW datasets and a smooth cutoff centred on 390 eV. It was relaxed on the slab's top, and the underside's share was taken off, so that the value is for a slab with it on both faces. A longer search might lower it. Each material's crystal, the ceramic's surface energy and the metal's were calculated once beforehand, and aren't among this design's timed runs. The crystals are from the DFT code, and a surface energy whose method isn't given above is from the DFT code.", "check_against_measurements": {"summary": "The work of adhesion was compared with published wetting, mostly read at second hand (Samsonov 1980, Xiao 1996, Nicholas 1998, Frage 2002, and others). Nearly all is of liquid drops, whose works were divided by 0.78, the median ratio of the liquids' measured tensions to the calculated surface energies. Only six pairs on these crystals were scored, too few for a verdict. Changes between Ag, Cu, Co and Ni on TiN were 0.89 J/m² off, against 1.68 for predicting none. The one change of substrate was 2.7 J/m² off, against a single doubtful angle for Co on ZrN, so the least change is supported only for a change of metal. On TiN and TiC, Ag, Cu, Co and Sn came out 0.5 to 1.2 J/m² too high. Pairs that reacted in the laboratory or were disputed were left out, though some are allowed here, such as Co on TiC. The angle was not scored, and the height is unchecked. Those six are all on the rock salt structure. Two that were found later, Cu on Mo₂C and Ag on Ti₂SnC, were missed by 0.1 and 0.2 J/m². The second was calculated to wet fully, so its value is just twice silver's surface energy. The other structures are unchecked, as are films of Sb, Bi and compounds.", "properties": {"work of adhesion": {"bar": "missed, with an error in a change of 1.30 J/m² where at most 0.45 was allowed, on 4 independent changes where 8 were needed", "least_change_taken_as_resolved": "1.5 J/m²"}}}, "caution": "Some of these results are doubtful; see the notes after them.", "work_of_adhesion_J_per_m2": 0.86, "work_to_part_J_per_m2": 2.49, "work_to_part_before_sides_relax_J_per_m2": 3.55, "work_to_part_by_PET_MAD_J_per_m2": null, "given_back_as_sides_relax_J_per_m2": null, "contact_angle_degrees": 0, "metal_surface_energy_J_per_m2": 0.43, "ceramic_surface_energy_mean_of_both_faces_J_per_m2": 3.9, "first_layer_above_highest_ceramic_atom_angstrom": 2.02, "first_layer_to_nearest_ceramic_atom": {"Sr–C": {"least_angstrom": 2.59, "mean_angstrom": 2.6, "film_atoms": 8, "film_atoms_near_the_least": 8, "near_means_within_angstrom": 0.35}, "Sr–Hf": {"least_angstrom": 3.54, "mean_angstrom": 3.58, "film_atoms": 8, "film_atoms_near_the_least": 8, "near_means_within_angstrom": 0.35}}, "in_the_top_angstrom_of_a_cell_of_the_bare_face": "1 C and 1 Hf, for the reconstruction under the film", "area_angstrom2": 121.3, "film_principal_strains": [0.0024, -0.0508], "angle_as_laid_between_film_shortest_in_plane_bond_and_face_shortest_repeat_degrees": 15.8, "k_mesh": [3, 2, 1], "structure_relaxed_by_PET_MAD": {"cell_angstrom": [[-9.822, -4.63, 0.0], [6.548, -9.26, 0.0], [0.0, 0.0, 30.4]], "elements": ["C", "C", "C", "C", "C", "C", "C", "C", "Hf", "Hf", "Hf", "Hf", "Hf", "Hf", "Hf", "Hf", "C", "C", "C", "C", "C", "C", "C", "C", "Hf", "Hf", "Hf", "Hf", "Hf", "Hf", "Hf", "Hf", "C", "C", "C", "C", "C", "C", "C", "C", "Hf", "Hf", "Hf", "Hf", "Hf", "Hf", "Hf", "Hf", "C", "C", "C", "C", "C", "C", "C", "C", "Hf", "Hf", "Hf", "Hf", "Hf", "Hf", "Hf", "Hf", "C", "C", "C", "C", "C", "C", "C", "C", "Hf", "Hf", "Hf", "Hf", "Hf", "Hf", "Hf", "Hf", "Sr", "Sr", "Sr", "Sr", "Sr", "Sr", "Sr", "Sr", "Sr", "Sr", "Sr", "Sr", "Sr", "Sr", "Sr", "Sr", "Sr", "Sr", "Sr", "Sr", "Sr", "Sr", "Sr", "Sr", "Sr", "Sr", "Sr", "Sr", "Sr", "Sr", "Sr", "Sr"], "positions_angstrom": [[0.0, -11.576, 5.5], [-3.274, -6.946, 5.5], [-3.274, -2.316, 5.5], [0.0, -6.946, 5.5], [0.0, -2.316, 5.5], [-3.274, -11.576, 5.5], [3.274, -6.946, 5.5], [-6.548, -6.946, 5.5], [-6.548, -4.629, 5.58], [-3.274, -9.26, 5.58], [-3.274, -4.629, 5.58], [-0.0, -9.26, 5.58], [-0.0, -4.629, 5.58], [-3.274, -13.89, 5.58], [3.274, -9.26, 5.58], [-6.548, -9.26, 5.58], [-4.912, -4.63, 7.022], [-1.638, -9.26, 7.022], [-1.638, -4.63, 7.022], [1.637, -9.26, 7.022], [1.637, -4.63, 7.022], [-8.186, -4.63, 7.022], [4.911, -9.26, 7.022], [-4.912, -9.26, 7.022], [1.637, -11.575, 7.056], [-1.637, -6.945, 7.056], [-1.637, -2.314, 7.056], [1.637, -6.945, 7.056], [-8.185, -6.945, 7.056], [-1.637, -11.575, 7.056], [-4.911, -11.575, 7.056], [-4.911, -6.945, 7.056], [0.0, -11.576, 8.716], [-3.274, -6.945, 8.716], [-3.274, -2.315, 8.716], [0.0, -6.945, 8.716], [-0.0, -2.315, 8.716], [-3.274, -11.576, 8.716], [3.274, -6.945, 8.716], [-6.548, -6.945, 8.716], [-6.548, -4.63, 8.716], [-3.274, -9.26, 8.716], [-3.274, -4.63, 8.716], [0.0, -9.26, 8.716], [0.0, -4.63, 8.716], [0.0, 0.0, 8.716], [3.274, -9.26, 8.716], [3.274, -4.63, 8.716], [-4.909, -4.632, 10.382], [-1.636, -9.263, 10.381], [-1.636, -4.632, 10.385], [1.64, -9.263, 10.385], [1.636, -4.632, 10.385], [-8.186, -4.631, 10.381], [4.909, -9.262, 10.385], [-4.913, -9.263, 10.383], [1.639, -11.576, 10.384], [-1.637, -6.947, 10.38], [-1.637, -2.316, 10.385], [1.636, -6.946, 10.385], [1.637, -2.314, 10.38], [-1.637, -11.576, 10.379], [4.907, -6.946, 10.382], [-4.912, -6.946, 10.381], [0.0, -11.578, 12.017], [-3.278, -6.95, 12.015], [-3.27, -2.318, 12.026], [-0.001, -6.95, 12.021], [-0.0, -2.314, 12.02], [-3.278, -11.576, 12.014], [3.268, -6.944, 12.026], [-6.547, -6.942, 12.017], [-6.548, -4.626, 11.838], [-3.277, -9.264, 11.838], [-3.275, -4.633, 11.844], [-0.0, -9.264, 11.838], [-0.002, -4.631, 11.845], [-3.277, -13.888, 11.84], [3.273, -9.26, 11.85], [-6.551, -9.258, 11.845], [-4.915, -11.568, 14.065], [-11.47, -11.637, 14.037], [-8.208, -11.549, 14.075], [-1.627, -16.135, 14.038], [-1.64, -11.566, 14.054], [-8.182, -16.214, 14.066], [1.636, -16.21, 14.064], [-4.889, -16.232, 14.072], [-7.055, -11.862, 18.039], [-4.172, -9.012, 17.745], [-11.231, -10.582, 17.919], [-5.934, -15.886, 18.044], [-2.997, -13.149, 17.773], [-9.974, -14.625, 17.78], [-1.735, -17.164, 17.91], [1.035, -14.136, 17.751], [-9.518, -12.305, 21.398], [-6.653, -9.411, 21.398], [-3.788, -6.518, 21.398], [-8.29, -16.357, 21.398], [-5.425, -13.463, 21.398], [-2.561, -10.569, 21.398], [-4.198, -17.514, 21.398], [-1.333, -14.62, 21.398], [-4.88, -11.148, 24.9], [-11.837, -12.884, 24.9], [-8.972, -9.99, 24.9], [-3.652, -15.199, 24.9], [-0.787, -12.305, 24.9], [-7.744, -14.042, 24.9], [0.441, -16.357, 24.9], [-6.517, -18.093, 24.9]]}, "structure_relaxed_by_DFT": {"cell_angstrom": [[-9.822, -4.63, 0.0], [6.548, -9.26, 0.0], [0.0, 0.0, 30.4]], "elements": ["C", "C", "C", "C", "C", "C", "C", "C", "Hf", "Hf", "Hf", "Hf", "Hf", "Hf", "Hf", "Hf", "C", "C", "C", "C", "C", "C", "C", "C", "Hf", "Hf", "Hf", "Hf", "Hf", "Hf", "Hf", "Hf", "C", "C", "C", "C", "C", "C", "C", "C", "Hf", "Hf", "Hf", "Hf", "Hf", "Hf", "Hf", "Hf", "C", "C", "C", "C", "C", "C", "C", "C", "Hf", "Hf", "Hf", "Hf", "Hf", "Hf", "Hf", "Hf", "C", "C", "C", "C", "C", "C", "C", "C", "Hf", "Hf", "Hf", "Hf", "Hf", "Hf", "Hf", "Hf", "Sr", "Sr", "Sr", "Sr", "Sr", "Sr", "Sr", "Sr", "Sr", "Sr", "Sr", "Sr", "Sr", "Sr", "Sr", "Sr", "Sr", "Sr", "Sr", "Sr", "Sr", "Sr", "Sr", "Sr", "Sr", "Sr", "Sr", "Sr", "Sr", "Sr", "Sr", "Sr"], "positions_angstrom": [[0.0, -11.576, 5.5], [-3.274, -6.946, 5.5], [-3.274, -2.316, 5.5], [0.0, -6.946, 5.5], [0.0, -2.316, 5.5], [-3.274, -11.576, 5.5], [3.274, -6.946, 5.5], [-6.548, -6.946, 5.5], [-6.548, -4.629, 5.58], [-3.274, -9.26, 5.58], [-3.274, -4.629, 5.58], [-0.0, -9.26, 5.58], [-0.0, -4.629, 5.58], [-3.274, -13.89, 5.58], [3.274, -9.26, 5.58], [-6.548, -9.26, 5.58], [-4.912, -4.63, 7.022], [-1.638, -9.26, 7.022], [-1.638, -4.63, 7.022], [1.637, -9.26, 7.022], [1.637, -4.63, 7.022], [-8.186, -4.63, 7.022], [4.911, -9.26, 7.022], [-4.912, -9.26, 7.022], [1.637, -11.575, 7.056], [-1.637, -6.945, 7.056], [-1.637, -2.314, 7.056], [1.637, -6.945, 7.056], [-8.185, -6.945, 7.056], [-1.637, -11.575, 7.056], [-4.911, -11.575, 7.056], [-4.911, -6.945, 7.056], [0.0, -11.576, 8.716], [-3.274, -6.945, 8.716], [-3.274, -2.315, 8.716], [0.0, -6.945, 8.716], [0.0, -2.315, 8.716], [-3.274, -11.576, 8.716], [3.274, -6.945, 8.716], [-6.548, -6.945, 8.716], [-6.548, -4.63, 8.716], [-3.274, -9.26, 8.716], [-3.274, -4.63, 8.716], [0.0, -9.26, 8.716], [0.0, -4.63, 8.716], [0.0, 0.0, 8.716], [3.274, -9.26, 8.716], [3.274, -4.63, 8.716], [-4.909, -4.629, 10.384], [-1.637, -9.261, 10.384], [-1.637, -4.63, 10.386], [1.639, -9.26, 10.387], [1.638, -4.63, 10.386], [-8.184, -4.629, 10.384], [4.91, -9.26, 10.387], [-4.912, -9.261, 10.384], [1.638, -11.574, 10.362], [-1.637, -6.946, 10.361], [-1.636, -2.315, 10.363], [1.637, -6.944, 10.363], [1.638, -2.314, 10.361], [-1.636, -11.575, 10.36], [4.912, -6.945, 10.363], [-4.91, -6.945, 10.359], [0.004, -11.575, 12.032], [-3.275, -6.945, 12.033], [-3.269, -2.315, 12.044], [-0.001, -6.943, 12.036], [0.002, -2.316, 12.036], [-3.276, -11.576, 12.032], [3.271, -6.944, 12.045], [-6.546, -6.945, 12.033], [-6.544, -4.624, 11.848], [-3.277, -9.265, 11.848], [-3.275, -4.632, 11.85], [0.002, -9.262, 11.849], [0.0, -4.63, 11.847], [-3.275, -13.887, 11.848], [3.274, -9.26, 11.853], [-6.547, -9.258, 11.85], [-4.914, -11.586, 14.084], [-11.471, -11.647, 14.051], [-8.209, -11.531, 14.078], [-1.625, -16.13, 14.049], [-1.634, -11.57, 14.061], [-8.178, -16.198, 14.083], [1.637, -16.21, 14.065], [-4.886, -16.254, 14.077], [-7.068, -11.89, 17.994], [-4.196, -9.021, 17.675], [-11.265, -10.54, 17.875], [-5.945, -15.848, 17.995], [-2.983, -13.161, 17.739], [-10.012, -14.597, 17.742], [-1.729, -17.202, 17.875], [1.033, -14.112, 17.669], [-9.513, -12.308, 21.355], [-6.648, -9.415, 21.355], [-3.783, -6.521, 21.355], [-8.285, -16.36, 21.355], [-5.42, -13.466, 21.355], [-2.556, -10.572, 21.355], [-4.192, -17.518, 21.355], [-1.328, -14.624, 21.355], [-4.875, -11.151, 24.857], [-11.832, -12.887, 24.857], [-8.967, -9.993, 24.857], [-3.647, -15.202, 24.857], [-0.782, -12.308, 24.857], [-7.739, -14.045, 24.857], [0.446, -16.36, 24.857], [-6.512, -18.096, 24.857]]}, "work_of_adhesion_is_capped": "The calculated work to part is larger than the metal's own work of cohesion, so the work of adhesion is the latter. The work to part is the interface's, and a margin of under about 0.1 J/m² doesn't settle which would break first.", "notes_on_the_results": {"warnings": ["The first layer's atoms have moved sideways against one another by 1.6 Å in rms, so that layer has turned or rearranged under the rest of the film, and the results are for that structure.", "The film lies on a reconstruction that, when bare, is 0.21 J/m² above the other. The work to part assumes that the face has time to rebuild as it's bared, and would be 2.71 J/m² if it hadn't. A film that is laid cold may stay on the lower reconstruction, where it takes 1.76 J/m² to part.", "The lowest reconstruction that was found lies 0.05 J/m² below the bare slab to which the work to part is counted, but doesn't fit this cell. So the work may be up to that much too high. The searches were short, so there may be lower ones."], "why_null": "work_to_part_by_PET_MAD_J_per_m2 and given_back_as_sides_relax_J_per_m2 weren't calculated for the slabs that give the work to part."}, "run_times": ["search of a film's placings with PET-MAD (112 atoms): 128 s on 16 vCPUs (AMD EPYC).", "r²SCAN+rVV10 relaxation of a slab, 6 runs (32 to 112 atoms): 40 to 662 s each on 16 vCPUs (AMD EPYC, Intel Xeon).", "r²SCAN+rVV10 single point of a bare slab, 2 runs (80 atoms): 37 to 76 s each on 16 vCPUs (AMD EPYC, Intel Xeon).", "r²SCAN+rVV10 single point of a bare film in the DFT code, 2 runs (32 atoms): 13 to 16 s each on 16 vCPUs (AMD EPYC).", "r²SCAN+rVV10 single point of a joined cell, 2 runs (112 atoms): 87 to 109 s each on 16 vCPUs (AMD EPYC, Intel Xeon).", "search of a film's placings with PET-MAD (112 atoms): 205 s on 16 vCPUs (AMD EPYC).", "r²SCAN+rVV10 relaxation of a joined cell (112 atoms): 238 s on 16 vCPUs (Intel Xeon).", "r²SCAN+rVV10 relaxation of a bare slab, 2 runs (80 atoms): 207 to 1,071 s each on 16 vCPUs (Intel Xeon).", "r²SCAN+rVV10 relaxation of a bare film in the DFT code, 2 runs (32 atoms): 27 to 225 s each on 16 vCPUs (AMD EPYC, Intel Xeon)."]}